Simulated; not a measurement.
{"formula": "La3SiN", "space_group": "Pnma", "property": "plasma frequency and Fermi velocity", "method": {"name": "r²SCAN+rVV10", "program": "The DFT code and BoltzTraP2 26.3.1", "known_error": "In our tests on 28 metals, its plasma frequencies missed the measured ones by 13% in the median and were mostly too high, most of all in the magnets Fe and FeSn, at 1.7 and 2.6 times the measured."}, "notes": ["BoltzTraP2 interpolated the bands from 1330 irreducible k-points. The sums over the Fermi surface are at 300 K, without spin–orbit coupling. The plasma frequency is Drude's, unscreened. All electrons are taken to have one mean free path λ, which isn't calculated. Correlations that make electrons heavier are left out."], "values": {"plasma_frequency_eV": 2.39, "rms_fermi_velocity_1e5_m_per_s": 2.54, "resistivity_times_mean_free_path_1e-16_ohm_m2": 23.6, "lowest_plasma_frequency_eV": 2.16, "highest_plasma_frequency_eV": 2.7, "resistivity_times_mean_free_path_along_best_axis_1e-16_ohm_m2": 19.9, "resistivity_times_mean_free_path_along_worst_axis_1e-16_ohm_m2": 27.9}, "structure": {"cell": {"a": 7.166, "b": 10.142, "c": 6.856}, "sites": [["La", "4c", 0.021, 0.25, 0.0569], ["La", "8d", 0.1963, 0.0294, 0.6951], ["Si", "4c", 0.4507, 0.25, 0.9822], ["N", "4a", 0, 0, 0]], "relaxed_in": "r²SCAN+rVV10", "starting_structure": "a calculated one from the Alexandria database"}, "ground_state": {"method": "r²SCAN+rVV10", "program": "dft", "energy_above_hull_meV_per_atom": 19, "magnetic_order": "none"}, "notes_on_the_results": {"notes": ["The plasma frequency is 2.70 eV along a, 2.29 along b and 2.16 along c, with a root mean square of 2.39. On their own k-mesh, these sums have 0.85 states per eV and atom at the Fermi level.", "The resistivity times λ is 19.9 × 10⁻¹⁶ Ω m² along a, 24.5 along b and 27.9 along c, with a harmonic mean of 23.6."]}, "run_times": {"this_property": ["r²SCAN+rVV10 single point with band energies, 10 runs (20 atoms, 96 k-points): from 18 s (bands at 36 k-points) to 79 s (bands at 665 k-points) on 16 vCPUs (AMD EPYC), summing to 8.5 min.", "BoltzTraP2, band interpolation and Boltzmann transport, 5 runs (20 atoms, 10 bands): from 2 s (36 irreducible k-points) to 9 s (1,330 irreducible k-points) on 4 vCPUs (AMD EPYC), summing to 22 s.", "Together these used 2.3 vCPU-hours."]}}